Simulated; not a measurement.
{"formula": "Sc8CO3N4", "space_group": "R-3m", "property": "electric field gradients and quadrupole couplings", "method": {"name": "r²SCAN", "program": "dft", "known_error": "In our tests on 74 crystals, 83 quadrupole couplings of various elements lay typically 10% from the measured ones, and within 25% four times in five, though small ones can be far off."}, "notes": ["The gradients are for atoms at rest. Vzz is the tensor's principal value of largest size. A coupling is the size of eQVzz/h, for the isotope's tabulated quadrupole moment Q (Stone, IAEA, INDC(NDS)-0833, 2021). A site's number counts its element's sites in the structure's order."], "caution": "Some of these results are doubtful; see the notes after them.", "structure": {"cell": {"a": 6.358, "c": 15.595}, "sites": [["Sc", "6c", 0, 0, 0.2459], ["Sc", "18h", 0.1644, 0.8356, 0.085], ["C", "3a", 0, 0, 0], ["O", "9e", 0.5, 0, 0], ["N", "3b", 0, 0, 0.5], ["N", "9d", 0.5, 0, 0.5]], "relaxed_in": "r²SCAN", "starting_structure": "a calculated one from the Alexandria database"}, "values": {"sites": {"Sc1": {"Vzz_1e21_V_per_m2": 0.41, "asymmetry": 0.0, "Vzz_axis": "along c", "isotope": "45Sc", "quadrupole_coupling_size_MHz": 2.18, "highest_NQR_line_MHz": 0.467}, "Sc2": {"Vzz_1e21_V_per_m2": -4.43, "asymmetry": 0.07, "Vzz_axis": "along its bonds to C and N", "isotope": "45Sc", "quadrupole_coupling_size_MHz": 23.6, "highest_NQR_line_MHz": 5.05}, "C": {"Vzz_1e21_V_per_m2": -0.19, "asymmetry": 0.0}, "O": {"Vzz_1e21_V_per_m2": 1.08, "asymmetry": 0.65, "isotope": "17O", "quadrupole_coupling_size_MHz": 0.671, "highest_NQR_line_MHz": 0.188}, "N1": {"Vzz_1e21_V_per_m2": 0.48, "asymmetry": 0.0, "isotope": "14N", "quadrupole_coupling_size_MHz": 0.236, "highest_NQR_line_MHz": 0.177}, "N2": {"Vzz_1e21_V_per_m2": 0.49, "asymmetry": 0.9, "isotope": "14N", "quadrupole_coupling_size_MHz": 0.243, "highest_NQR_line_MHz": 0.237}}}, "ground_state": {"method": "r²SCAN", "program": "dft", "energy_above_hull_meV_per_atom": 7, "magnetic_order": "none"}, "notes_on_the_results": {"notes": ["At C, O, N1 and N2, a coarser mesh of k-points may change the gradient by up to a quarter, or by 0.04 × 10²¹ V/m² where it is small.", "Where the asymmetry is near 1, Vzz's sign and axis say little."]}, "run_times": {"this_property": ["r²SCAN single point with electric field gradients, 2 runs (16 atoms): 7 s (1,024 k-points) and 8 s (8×8×8 k-mesh) on 16 vCPUs (AMD EPYC)."]}}